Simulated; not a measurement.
{"material": "amorphous SiO₂/largely crystalline HfO₂ with an oxide layer of 50% Mg and 50% Zr", "family": "dipole layers between amorphous silica and largely crystalline hafnia", "design": {"dopant": "Zr", "codopant": "Mg", "share": 50}, "added_cations_1e14_per_cm2": {"Mg": 3.63, "Zr": 3.63}, "method": "Learned potentials made this structure. NEP89 quenched the two films, and PET-MAD relaxed them, and then, with every mass set to 25 u, melted the middle of the stack at 5000 K, held it at 3200 K for 4.5 ps, cooled it to 1400 K in 9 ps and then to 100 K, and relaxed it. r²SCAN at 500 eV (PAW, Γ point, dipole correction) then relaxed it for up to 12 steps, towards 0.12 eV/Å. Atoms tagged 0 stayed where the potentials put them, and those tagged 2 moved as one body. The undoped stacks' and crystalline oxides' values were calculated beforehand in the DFT code, with the same PAW files. A threshold shift is the vacuum step of a blank, which is the same stack with a layer of HfO₂, less this stack's.", "check_against_measurements": "This method missed its check: for six elements, differences between mean shifts were 0.32 V off, where 0.25 was allowed and predicting no change gives 0.44. That supports a large change's direction, and not its size. The other quantities are unchecked. No measured shift was compared for Zr.", "limits": "There is no silicon channel, gate metal or fixed charge, and the layer was put at the interface by hand. The potentials have no explicit long-range electrostatics. PET-MAD's energies favour large dipoles more than r²SCAN's do, so it probably exaggerates differences between layers. The slab's free faces can set its gap. The melt's height is fixed by an assumed volume for each oxide, which the added thickness mostly repeats.", "note": "This is one small glass. Its step scatters from glass to glass by 0.6 to 1.2 V, depending on the layer, so only the mean of many is a prediction. A state's shares are as the DFT code divides it among the atoms, and another division would give other shares.", "zero_of_the_shifts": "The blank only adds HfO₂ to HfO₂, which should shift nothing, yet its vacuum step lies 0.26 ± 0.05 V from that of the stack with no layer, for an unknown cause. So the zero of these shifts is unsure by about that much, and those from the blank were mostly more negative than the measured ones. This layer's mean shift is negative from the blank and positive from the stack with no layer, so the calculation doesn't show which way it moves a threshold.", "threshold_shift_of_all_cells_V": {"mean": -0.186, "standard_error": 0.068, "cells": 127, "mean_from_the_stack_with_no_layer": 0.075}, "r2SCAN": {"vacuum_step_hafnia_less_silica_eV": -1.348, "slab_gap_eV": 4.063, "highest_filled_state_shares": {"O": 0.94, "Si": 0.04, "Hf": 0.0, "Mg": 0.02, "Zr": 0.0}, "lowest_empty_state_shares": {"O": 0.35, "Si": 0.02, "Hf": 0.05, "Mg": 0.01, "Zr": 0.56}, "threshold_shift_V": -0.176, "largest_force_left_eV_per_angstrom": 0.104, "dopants": {"Mg": {"effective_coordination_number": 3.98, "oxygen_bond_angstrom": 2.032, "share_of_its_oxygens_on_Si": 0.53, "share_of_its_oxygens_on_Hf": 0.41}, "Zr": {"effective_coordination_number": 5.7, "oxygen_bond_angstrom": 2.1, "share_of_its_oxygens_on_Si": 0.43, "share_of_its_oxygens_on_Hf": 0.57}}, "Si_O_Si_bridges": 41, "oxygens_on_one_Si": 14, "O_O_bonds": 0}, "structure_from_the_learned_potentials": {"cell_angstrom": [10.5, 10.5, 28.0], "elements": "O Si Si O O O Si O O O O Si O Si Si O Si Si O O O Si Si O O O O O O O O O Si O O O Si Si O O O Si O O O O Si O Si O Si O O O O Si O O Si Si O O Si Si O O Si O Si O O O Hf O O Hf O O Hf O O O Hf Hf Hf O O Hf O O Hf O O Hf O O O Hf O O O O O O Hf Hf O O O O O O O O O O O Hf Hf O O O O O O Hf Hf O O Hf O O Hf Hf Hf O O O O Hf O Hf Hf Hf Mg O O O Mg O Zr O Mg O Mg O O Zr O O O O Zr Zr", "tags": "11011110011110101111101110110111100101000000001100000110011111001001000012212211222112212211122211111112211121121222122111212212221122222111122111111111111111111111", "positions_angstrom": [[1.384, 2.425, 9.374], [1.656, 8.04, 9.241], [0.545, 3.571, 8.682], [0.452, 2.928, 12.17], [10.44, 4.494, 9.901], [5.267, 0.588, 12.292], [4.888, 2.017, 11.576], [4.433, 6.752, 5.095], [5.133, 9.379, 5.591], [8.406, 9.003, 10.03], [4.849, 5.511, 9.32], [10.201, 4.202, 11.453], [1.601, 9.288, 15.124], [8.955, 9.348, 6.732], [5.446, 9.553, 11.776], [5.259, 4.156, 5.151], [1.156, 6.229, 13.345], [9.238, 7.63, 10.428], [2.357, 5.215, 13.672], [5.108, 1.754, 9.972], [6.792, 5.619, 12.242], [8.358, 6.497, 7.985], [2.614, 8.744, 11.926], [6.065, 3.046, 12.208], [9.978, 1.356, 15.297], [4.256, 7.725, 7.533], [8.622, 6.438, 9.573], [6.679, 9.007, 15.568], [6.817, 6.023, 7.909], [3.427, 2.485, 11.967], [0.247, 7.733, 9.929], [9.048, 7.649, 12.014], [5.896, 0.512, 9.272], [9.848, 2.943, 7.708], [9.446, 10.3, 7.946], [4.692, 9.678, 16.954], [4.066, 5.213, 5.529], [5.413, 10.093, 15.522], [5.896, 3.523, 7.562], [5.955, 1.586, 5.636], [10.474, 4.151, 5.419], [6.244, 3.152, 6.016], [1.408, 8.662, 7.769], [2.59, 8.597, 5.528], [10.284, 9.016, 5.806], [8.441, 7.936, 7.306], [7.064, 4.254, 11.531], [9.741, 0.4, 10.772], [6.064, 0.06, 6.25], [7.864, 3.404, 5.829], [1.165, 8.214, 6.236], [2.559, 4.74, 5.082], [1.379, 4.453, 7.585], [7.493, 0.838, 9.355], [2.186, 10.131, 12.678], [1.242, 4.994, 6.033], [0.971, 6.608, 6.065], [2.518, 6.674, 9.138], [2.456, 10.423, 14.31], [8.88, 10.496, 9.455], [5.598, 9.674, 10.159], [6.91, 4.129, 9.913], [9.262, 3.897, 6.493], [3.867, 6.323, 8.322], [2.363, 9.017, 10.335], [5.434, 0.229, 7.749], [4.122, 8.143, 5.934], [1.771, 7.524, 12.557], [6.134, 4.733, 8.623], [9.126, 5.378, 7.135], [7.634, 10.082, 6.092], [3.843, 5.244, 7.128], [3.875, 2.732, 17.345], [5.531, 7.814, 21.102], [5.53, 0.037, 20.908], [2.11, 0.166, 18.783], [9.031, 7.813, 21.1], [7.283, 5.327, 22.863], [9.131, 5.172, 15.455], [7.334, 4.008, 19.277], [9.033, 0.037, 20.909], [0.28, 2.887, 22.913], [9.031, 4.034, 22.49], [9.169, 5.185, 18.78], [7.217, 2.722, 17.811], [3.78, 5.328, 22.863], [9.029, 2.563, 21.1], [2.5, 3.462, 14.599], [3.78, 8.136, 22.915], [7.28, 2.886, 22.918], [8.843, 10.409, 18.706], [1.666, 9.024, 17.746], [5.465, 6.932, 17.307], [9.032, 9.284, 22.492], [0.282, 8.136, 22.914], [0.282, 0.078, 22.865], [2.014, 6.672, 17.102], [1.917, 5.186, 18.584], [0.352, 3.936, 18.436], [3.815, 1.323, 19.27], [7.413, 6.504, 18.939], [7.703, 6.564, 15.139], [9.258, 9.206, 14.113], [0.28, 5.328, 22.863], [2.032, 4.034, 22.49], [7.418, 7.611, 17.009], [3.754, 6.539, 19.225], [7.28, 1.175, 19.34], [7.281, 0.076, 22.865], [2.187, 1.497, 17.305], [4.327, 2.974, 15.18], [9.033, 5.287, 20.906], [3.711, 4.11, 18.792], [2.032, 0.036, 20.908], [5.532, 5.288, 20.907], [5.532, 2.563, 21.103], [0.186, 0.769, 19.154], [5.532, 4.034, 22.49], [7.28, 6.699, 21.389], [0.19, 3.825, 14.953], [8.647, 3.751, 11.8], [0.308, 6.361, 19.32], [2.032, 2.562, 21.1], [8.01, 3.629, 14.506], [3.781, 2.887, 22.916], [3.781, 1.447, 21.391], [5.573, 5.323, 18.731], [7.282, 8.135, 22.917], [2.03, 5.287, 20.907], [2.031, 9.283, 22.491], [8.68, 4.022, 17.058], [0.278, 6.628, 14.706], [0.28, 6.698, 21.389], [5.532, 9.284, 22.492], [0.28, 1.448, 21.39], [2.031, 7.814, 21.099], [3.781, 0.078, 22.866], [3.8, 9.263, 19.206], [5.566, 1.532, 17.499], [0.556, 8.048, 16.306], [9.311, 9.139, 16.937], [7.28, 1.448, 21.391], [3.78, 6.699, 21.389], [5.453, 10.475, 18.799], [7.422, 7.11, 13.228], [7.126, 9.226, 18.412], [6.781, 8.968, 12.497], [2.31, 3.93, 16.547], [1.78, 1.876, 11.125], [4.072, 10.119, 14.582], [9.557, 2.54, 13.763], [9.37, 6.513, 17.079], [6.132, 2.719, 14.345], [8.484, 1.16, 17.22], [0.495, 2.61, 16.823], [0.075, 5.496, 12.345], [4.216, 8.555, 12.12], [8.422, 0.058, 15.352], [6.378, 0.874, 15.15], [2.044, 1.476, 14.433], [8.29, 0.964, 13.336], [5.744, 4.026, 17.219], [3.601, 7.925, 17.754], [8.716, 9.768, 12.309]]}, "structure_after_r2SCAN": {"cell_angstrom": [10.5, 10.5, 28.0], "elements": "O Si Si O O O Si O O O O Si O Si Si O Si Si O O O Si Si O O O O O O O O O Si O O O Si Si O O O Si O O O O Si O Si O Si O O O O Si O O Si Si O O Si Si O O Si O Si O O O Hf O O Hf O O Hf O O O Hf Hf Hf O O Hf O O Hf O O Hf O O O Hf O O O O O O Hf Hf O O O O O O O O O O O Hf Hf O O O O O O Hf Hf O O Hf O O Hf Hf Hf O O O O Hf O Hf Hf Hf Mg O O O Mg O Zr O Mg O Mg O O Zr O O O O Zr Zr", "tags": "11011110011110101111101110110111100101000000001100000110011111001001000012212211222112212211122211111112211121121222122111212212221122222111122111111111111111111111", "positions_angstrom": [[1.358, 2.459, 9.443], [1.674, 8.079, 9.24], [0.545, 3.571, 8.682], [0.508, 3.217, 12.145], [10.438, 4.604, 9.794], [5.304, 0.823, 12.212], [4.927, 2.238, 11.486], [4.433, 6.752, 5.095], [5.133, 9.379, 5.591], [8.39, 9.1, 10.022], [4.846, 5.495, 9.321], [10.258, 4.442, 11.359], [1.603, 9.67, 14.864], [8.955, 9.348, 6.732], [5.471, 9.782, 11.759], [5.259, 4.156, 5.151], [1.116, 6.576, 13.192], [9.235, 7.745, 10.434], [2.345, 5.601, 13.511], [5.139, 1.913, 9.892], [6.759, 5.819, 12.072], [8.358, 6.497, 7.985], [2.642, 9.031, 11.807], [6.111, 3.251, 12.126], [9.934, 1.755, 15.246], [4.256, 7.725, 7.533], [8.648, 6.532, 9.577], [6.6, 9.462, 15.398], [6.817, 6.023, 7.909], [3.491, 2.761, 11.883], [0.265, 7.873, 9.984], [9.001, 7.806, 12.028], [5.909, 0.63, 9.237], [9.848, 2.943, 7.708], [9.446, 10.3, 7.946], [4.598, 10.167, 16.742], [4.066, 5.213, 5.529], [5.351, 10.566, 15.332], [5.896, 3.523, 7.562], [5.955, 1.586, 5.636], [10.474, 4.151, 5.419], [6.244, 3.152, 6.016], [1.408, 8.662, 7.769], [2.59, 8.597, 5.528], [10.284, 9.016, 5.806], [8.441, 7.936, 7.306], [7.107, 4.433, 11.451], [9.742, 0.499, 10.748], [6.064, 0.06, 6.25], [7.864, 3.404, 5.829], [1.165, 8.214, 6.236], [2.559, 4.74, 5.082], [1.379, 4.453, 7.585], [7.509, 0.941, 9.299], [2.215, 10.503, 12.415], [1.242, 4.994, 6.033], [0.971, 6.608, 6.065], [2.521, 6.695, 9.152], [2.426, 10.821, 14.075], [8.876, 10.572, 9.435], [5.6, 9.818, 10.148], [7.002, 4.173, 9.856], [9.262, 3.897, 6.493], [3.867, 6.323, 8.322], [2.464, 9.129, 10.201], [5.434, 0.229, 7.749], [4.122, 8.143, 5.934], [1.707, 7.912, 12.471], [6.134, 4.733, 8.623], [9.126, 5.378, 7.135], [7.634, 10.082, 6.092], [3.843, 5.244, 7.128], [3.75, 3.218, 17.162], [5.389, 8.358, 20.877], [5.387, 0.581, 20.683], [1.958, 0.659, 18.548], [8.888, 8.358, 20.875], [7.14, 5.872, 22.638], [9.036, 5.594, 15.267], [7.175, 4.532, 19.068], [8.891, 0.581, 20.684], [0.138, 3.431, 22.688], [8.888, 4.579, 22.265], [9.06, 5.699, 18.572], [7.088, 3.231, 17.61], [3.637, 5.872, 22.638], [8.886, 3.107, 20.875], [2.418, 3.829, 14.383], [3.637, 8.68, 22.69], [7.138, 3.43, 22.694], [8.698, 10.903, 18.525], [1.505, 9.539, 17.476], [5.332, 7.425, 17.109], [8.89, 9.828, 22.267], [0.139, 8.68, 22.69], [0.139, 0.623, 22.641], [1.876, 7.18, 16.864], [1.8, 5.74, 18.378], [0.26, 4.465, 18.252], [3.666, 1.851, 19.039], [7.302, 7.022, 18.72], [7.543, 6.922, 14.982], [9.37, 9.5, 14.184], [0.137, 5.873, 22.638], [1.889, 4.578, 22.265], [7.3, 8.075, 16.84], [3.594, 7.078, 19.0], [7.139, 1.702, 19.132], [7.138, 0.621, 22.641], [2.087, 1.952, 17.057], [4.22, 3.362, 15.003], [8.89, 5.832, 20.681], [3.591, 4.647, 18.572], [1.889, 0.581, 20.684], [5.389, 5.832, 20.682], [5.389, 3.107, 20.878], [0.045, 1.306, 18.915], [5.389, 4.579, 22.265], [7.138, 7.243, 21.165], [0.102, 4.234, 14.774], [8.702, 4.018, 11.758], [0.172, 6.903, 19.097], [1.889, 3.106, 20.876], [7.944, 3.981, 14.369], [3.638, 3.431, 22.691], [3.638, 1.992, 21.166], [5.424, 5.826, 18.504], [7.139, 8.68, 22.692], [1.887, 5.832, 20.682], [1.888, 9.828, 22.266], [8.598, 4.48, 16.895], [0.193, 6.972, 14.508], [0.137, 7.242, 21.164], [5.389, 9.828, 22.267], [0.137, 1.992, 21.165], [1.888, 8.358, 20.874], [3.638, 0.622, 22.642], [3.638, 9.785, 18.965], [5.444, 2.025, 17.282], [0.395, 8.55, 16.019], [9.178, 9.603, 16.839], [7.137, 1.992, 21.167], [3.638, 7.243, 21.164], [5.32, 10.981, 18.582], [7.244, 7.332, 13.076], [6.972, 9.729, 18.231], [6.807, 9.217, 12.484], [2.2, 4.366, 16.317], [1.817, 1.989, 11.217], [4.028, 10.583, 14.377], [9.523, 2.876, 13.669], [9.265, 6.983, 16.849], [6.044, 3.173, 14.236], [8.296, 1.615, 17.027], [0.423, 3.098, 16.678], [0.135, 5.806, 12.123], [4.218, 8.819, 12.143], [8.359, 0.475, 15.254], [6.331, 1.328, 14.972], [1.924, 1.843, 14.144], [8.362, 1.193, 13.23], [5.622, 4.528, 16.994], [3.453, 8.448, 17.504], [8.798, 9.926, 12.325]]}, "run_times": ["melt and quench of 2 cells with the learned potential PET-MAD, 64 runs (164 atoms): 2,145 to 4,724 s each on 4 vCPUs (AMD EPYC, Intel Xeon).", "r²SCAN relaxation, 127 runs (164 atoms): 98 to 1,416 s each on 16 vCPUs (AMD EPYC, Intel Xeon).", "HSE06 single point, 4 runs (164 atoms): 370 to 740 s each on 16 vCPUs (AMD EPYC, Intel Xeon)."]}